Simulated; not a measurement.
{"formula": "HfTi2V", "space_group": "P4/mmm", "property": "Bader charges", "method": {"name": "r²SCAN, with Bader's analysis of the density", "program": "our DFT code", "known_error": "In our tests on over 100 crystals, our DFT code's and VASP's mean charges of an element differed by 0.01 e in the median, and by about 0.3 e at most, in perchlorates, where our DFT code's match a calculation with all the electrons."}, "notes": ["A Bader charge is not an oxidation state: in a salt it's usually smaller, and in an alloy it also counts how the atoms share the space.", "Our own script averages the atoms' charges, and gives any maximum of the density on a bond between two like atoms of a non-metal or metalloid to those atoms.", "Electrons between the atoms, as in an electride, count as an atom's unless the density has a maximum there.", "The values leave out spin–orbit coupling.", "The remaining notes are on the crystal's structure and ground state.", "r²SCAN can give a metal moments that are too large, or that the real one lacks, and can choose the wrong order."], "structure": {"cell": {"a": 3.179, "c": 7.13}, "sites": [["Hf", "1a", 0, 0, 0], ["Ti", "2h", 0.5, 0.5, 0.2773], ["V", "1b", 0, 0, 0.5]], "relaxed_in": "r²SCAN", "starting_structure": "a calculated one from the Alexandria database"}, "values": {"mean_charges_e": {"Hf": -0.29, "Ti": 0.53, "V": -0.78}, "mean_basin_volumes_Å3": {"Hf": 23.2, "Ti": 14.6, "V": 19.6}}, "ground_state": {"method": "r²SCAN", "program": "our DFT code", "energy_above_hull_meV_per_atom": 43, "magnetic_order": "antiferromagnetic"}, "run_times": {"this_property": ["Our DFT code, r²SCAN single point with Bader charges (8 atoms, 2,048 k-points, spin-polarised): 29 s on 16 vCPUs (AMD EPYC)."]}}